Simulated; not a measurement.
{"formula": "Ag3MnCr2Se6", "space_group": "C2/m", "property": "relaxed structure and formation energy", "method": {"name": "r²SCAN", "program": "dft", "known_error": "On magnetic metals in our tests, it missed measured formation enthalpies by 0.08 eV per atom and volumes by 2% on average. Its competing phases and elements may have used any of our builds. Put on one zero, their energies agreed within 0.13 meV per atom in nine of ten, but about one magnetic run in fifty ended in another state."}, "notes": ["A learned potential took the relaxation's first steps, and DFT finished it. No distortion of lower symmetry was looked for, except any that an order of spins or orbitals brings, so the crystal may be unstable against one.", "The hull is built from a list of measured and predicted phases of these elements, in the same method. Most of those were relaxed by a learned potential and then loosely by DFT, which in a few left the potential's cell as it was.", "In our tests the cohesive energies of 22 transition metals missed by 0.4 eV per atom on average, and a compound carries its elements' errors in proportion.", "The states at the Fermi level are averaged over about 0.1 eV.", "A label such as Ag1 counts that element's sites, in the structure's order.", "Our list of phases has no other structure of this formula, so none was compared.", "Without a U, r²SCAN can turn an insulating sulfide or selenide with moments into a metal, as r²SCAN did GaV₄S₈ in our tests, though most such metals had no gap in HSE06 either.", "r²SCAN can give a metal moments that are too large, or that the real one lacks, and can choose the wrong order."], "structure": {"cell": {"a": 6.491, "b": 11.236, "c": 6.931, "beta": 108.56}, "sites": [["Ag", "2a", 0, 0, 0], ["Ag", "4g", 0, 0.3309, 0], ["Mn", "2d", 0, 0.5, 0.5], ["Cr", "4h", 0, 0.1663, 0.5], ["Se", "4i", 0.2328, 0, 0.7199], ["Se", "8j", 0.242, 0.3305, 0.7142]], "relaxed_in": "r²SCAN", "before_relaxation": {"source": "a calculated one from the Alexandria database", "space_group": "C2/m", "cell": {"a": 6.481, "b": 11.214, "c": 6.994, "beta": 107.9}, "sites": [["Ag", "2a", 0, 0, 0], ["Ag", "4g", 0, 0.331, 0], ["Mn", "2d", 0, 0.5, 0.5], ["Cr", "4h", 0, 0.1664, 0.5], ["Se", "4i", 0.233, 0, 0.7151], ["Se", "8j", 0.2382, 0.3315, 0.7114]]}}, "values": {"formation_energy_eV_per_atom": -0.534, "energy_above_hull_meV_per_atom": 45, "cohesive_energy_eV_per_atom": 3.37, "band_gap_eV": 0.0, "states_at_fermi_level_per_eV_per_atom": 0.26, "unenhanced_sommerfeld_coefficient_mJ_per_K2_per_mol_of_atoms": 0.61, "density_g_per_cm3": 6.63, "volume_Å3_per_atom": 19.97, "magnetic_order": "ferromagnetic", "kind_of_order_is_decided_in_this_method": true, "net_moment_μB_per_formula_unit": 10.0, "dimensions_of_bonding": 3, "is_polar": false, "nearest_neighbours_Å": {"Cr–Se": 2.57, "Mn–Se": 2.61, "Ag–Se": 2.81}, "neighbours": {"Ag1": "6 Se (2 at 2.81 and 4 at 2.87 Å) [AgSe₆ octahedron, angles 81 to 99°]", "Ag2": "6 Se (2 at 2.81, 2 at 2.87 and 2 at 2.89 Å) [AgSe₆ octahedron, angles 81 to 100°]", "Mn": "6 Se (4 at 2.61 and 2 at 2.65 Å) [MnSe₆ octahedron, angles 86 to 94°]", "Cr": "6 Se (4 at 2.57 and 2 at 2.58 Å) [CrSe₆ octahedron, angles 86 to 93°]", "Se1": "2 Cr at 2.58 Å, 1 Mn at 2.65 Å and 3 Ag (1 at 2.81 and 2 at 2.87 Å)", "Se2": "2 Cr at 2.57 Å, 1 Mn at 2.61 Å and 3 Ag (1 at 2.81, 1 at 2.87 and 1 at 2.89 Å)"}, "shortest_distances_of_other_pairs_Å": {"Ag–Ag": 3.72, "Cr–Cr": 3.74, "Mn–Cr": 3.75, "Ag–Mn": 3.92, "Ag–Cr": 3.92}, "lowest_mixture_of_other_formulas": [{"formula": "AgMnCr4Se8", "space_group": "F-43m", "share_of_atoms": 0.389, "formation_energy_eV_per_atom": -0.78, "structure_is_by_analogy": true}, {"formula": "Ag2Se", "space_group": "P2_12_12_1", "share_of_atoms": 0.333, "formation_energy_eV_per_atom": -0.132, "structure_is_from": "the Materials Project"}, {"formula": "MnCr2Se4", "space_group": "Fd-3m", "share_of_atoms": 0.194, "formation_energy_eV_per_atom": -0.9, "structure_is_by_analogy": true}, {"formula": "MnSe2", "space_group": "P-3m1", "share_of_atoms": 0.083, "formation_energy_eV_per_atom": -0.675, "structure_is_by_analogy": true}], "energy_above_that_mixture_meV_per_atom": 45}, "notes_on_the_results": {"notes": ["Through its 6 Se, each Ag shares edges with 6 Ag, 2 Mn and 4 Cr, and corners with 2 Mn and 4 Cr. Through its 6 Se, Mn shares edges with 6 Ag and 6 Cr, and corners with 6 Ag. Through its 6 Se, Cr shares edges with 6 Ag, 3 Mn and 3 Cr, and corners with 6 Ag.", "The formation energy is relative to fcc Ag, antiferromagnetic δ-Mn (lower in r²SCAN than its usual form), antiferromagnetic bcc Cr and trigonal Se.", "The MnSe₂ in the mixture lies 46 meV per atom below a measured form, which is in space group Pa-3 (COD 1010097)."]}, "run_times": {"relaxation_and_ground_state": ["The learned potential PET-OMat, first guess at the structure, which DFT may not use (12 atoms): 13 s on 4 vCPUs (Intel Xeon).", "r²SCAN single point (12 atoms, 36 k-points, spin-polarised): 22 s on 4 vCPUs (AMD EPYC).", "r²SCAN single point, 19 runs (spin-polarised): from 13 s (12 atoms, 192 k-points, light settings) to 88 s (24 atoms, 96 k-points, light settings) on 16 vCPUs, summing to 12 min.", "r²SCAN relaxation, 2 runs (spin-polarised, 5 steps): 27 s (12 atoms, 180 k-points) and 1.8 min (24 atoms, 225 k-points) on 16 vCPUs (AMD EPYC).", "r²SCAN single point with band energies, 2 runs (12 atoms, 450 k-points, spin-polarised): 38 s (bands at 38 k-points) and 66 s (bands at 272 k-points) on 16 vCPUs (AMD EPYC).", "Together these used 4.4 vCPU-hours."]}}